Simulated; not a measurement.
{"formula": "GaNbO4", "space_group": "I4_1md", "property": "Bader charges", "method": {"name": "r²SCAN, with Bader's analysis of the density", "program": "our DFT code", "known_error": "In our tests on over 100 crystals, our DFT code's and VASP's mean charges of an element differed by 0.01 e in the median, and by about 0.3 e at most, in perchlorates, where our DFT code's match a calculation with all the electrons."}, "notes": ["A Bader charge is not an oxidation state: in a salt it's usually smaller, and in an alloy it also counts how the atoms share the space.", "Our own script averages the atoms' charges, and gives any maximum of the density on a bond between two like atoms of a non-metal or metalloid to those atoms.", "The remaining notes are on the crystal's structure and ground state.", "The gap in r²SCAN is typically 20 to 30% too narrow, by our tests."], "structure": {"cell": {"a": 6.566, "c": 6.049}, "sites": [["Ga", "4a", 0, 0, 0], ["Nb", "4a", 0, 0, 0.4901], ["O", "8b", 0, 0.1956, 0.7546], ["O", "8b", 0, 0.2006, 0.2592]], "relaxed_in": "r²SCAN", "starting_structure": "a calculated one from the Alexandria database"}, "values": {"mean_charges_e": {"Ga": 2.06, "Nb": 2.92, "O": -1.24}, "mean_basin_volumes_Å3": {"Ga": 7.0, "Nb": 8.8, "O": 12.3}}, "ground_state": {"method": "r²SCAN", "program": "our DFT code", "energy_above_hull_meV_per_atom": 52, "magnetic_order": "none"}, "notes_on_the_results": {"notes": ["The remaining notes are on the crystal's structure and ground state.", "The crystal lies 52 meV per atom above another structure of this formula, one from the Materials Project in space group C2/m."]}, "run_times": {"this_property": ["Our DFT code, r²SCAN single point with Bader charges (12 atoms, 7×7×7 k-mesh): 17 s on 4 vCPUs (AMD EPYC)."]}}